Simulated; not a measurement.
{"series": "A metal's adatom takes a ligand from the terrace and desorbs (the metal and its face: Ru on Ru(0001); the element that it takes: Cl; the atoms of that element that it already has: 1; the atoms of that element on the cell's terrace: 4)", "what_changes": "its other ligands, which are O atoms", "about": "These values are gathered from the members' own records, and the series may have further members that aren't given here. A pair of members is compared in the methods that have both. The methods disagree on it if two put it in opposite orders, each by more than any stated margin, and it's otherwise too close to tell if one is within that margin. Signs are counted likewise. A percentage is null where the mean size is within the margin. Agreement between methods doesn't show that they're right.", "quantities": [{"quantity": "the barrier to the ligand's uptake, from the lowest earlier minimum, in eV"}, {"quantity": "the reaction energy of the ligand's uptake, to the lowest adsorbed product found, in eV", "methods_and_checks": ["Plane-wave PAW DFT on slabs in the DFT code, with no zero-point terms. A learned potential proposed the structures, r²SCAN+rVV10 converged them, and any other method is a single point on those. This sort of step hasn't been checked against measurements. In a related check of 14 measured bonds of H, O, Cl and I atoms to metals, r²SCAN+rVV10 overbound by a mean 12% (28% in the four with a halogen), where RPBE erred by 5%. RPBE has no dispersion term, so can put a state that dispersion binds, as it does a large adsorbed molecule, far too high. The methods' agreement is therefore also counted without it."], "agreement": {"margin": 0.03, "all methods but RPBE": {"on_each_pair's_order": {"agree": 3, "disagree": 0}}, "all methods": {"on_each_pair's_order": {"agree": 3, "disagree": 0}}, "rev-vdW-DF2 against r²SCAN+rVV10": {"on_each_pair's_order": {"agree": 3, "disagree": 0}, "mean_difference": 0.02, "mean_absolute_difference_as_percent_of_the_mean_size": 18.2}, "RPBE against r²SCAN+rVV10": {"on_each_pair's_order": {"agree": 3, "disagree": 0}, "mean_difference": 0.0633, "mean_absolute_difference_as_percent_of_the_mean_size": 69.3}}}, {"quantity": "the desorption energy of the lowest adsorbed product found, in eV", "methods_and_checks": ["Plane-wave PAW DFT on slabs in the DFT code, with no zero-point terms. A learned potential proposed the structures, r²SCAN+rVV10 converged them, and any other method is a single point on those. This sort of step hasn't been checked against measurements. In a related check of 14 measured bonds of H, O, Cl and I atoms to metals, r²SCAN+rVV10 overbound by a mean 12% (28% in the four with a halogen), where RPBE erred by 5%. RPBE has no dispersion term, so can put a state that dispersion binds, as it does a large adsorbed molecule, far too high. The methods' agreement is therefore also counted without it."], "agreement": {"margin": 0.03, "all methods but RPBE": {"on_each_pair's_order": {"agree": 2, "disagree": 1}}, "all methods": {"on_each_pair's_order": {"agree": 1, "disagree": 2}}, "rev-vdW-DF2 against r²SCAN+rVV10": {"on_each_pair's_order": {"agree": 2, "disagree": 1}, "mean_difference": -0.27, "mean_absolute_difference_as_percent_of_the_mean_size": 7.8}, "RPBE against r²SCAN+rVV10": {"on_each_pair's_order": {"agree": 1, "disagree": 2}, "mean_difference": -2.18, "mean_absolute_difference_as_percent_of_the_mean_size": 40.4}}}, {"quantity": "the reaction energy, to the product in the gas, in eV", "methods_and_checks": ["Plane-wave PAW DFT on slabs in the DFT code, with no zero-point terms. A learned potential proposed the structures, r²SCAN+rVV10 converged them, and any other method is a single point on those. This sort of step hasn't been checked against measurements. In a related check of 14 measured bonds of H, O, Cl and I atoms to metals, r²SCAN+rVV10 overbound by a mean 12% (28% in the four with a halogen), where RPBE erred by 5%. RPBE has no dispersion term, so can put a state that dispersion binds, as it does a large adsorbed molecule, far too high. The methods' agreement is therefore also counted without it."], "agreement": {"margin": 0.03, "all methods but RPBE": {"on_each_pair's_order": {"agree": 3, "disagree": 0}}, "all methods": {"on_each_pair's_order": {"agree": 1, "disagree": 0, "too_close_to_tell": 2}}, "rev-vdW-DF2 against r²SCAN+rVV10": {"on_each_pair's_order": {"agree": 3, "disagree": 0}, "mean_difference": -0.25, "mean_absolute_difference_as_percent_of_the_mean_size": 7.9}, "RPBE against r²SCAN+rVV10": {"on_each_pair's_order": {"agree": 1, "disagree": 0, "too_close_to_tell": 2}, "mean_difference": -2.12, "mean_absolute_difference_as_percent_of_the_mean_size": 38.2}}}]}